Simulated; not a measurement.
{"material": "amorphous Zr₀.₆Ti₀.₄O₁.₂₂N₀.₅₂ on GaN", "family": "amorphous insulators on GaN and silicon carbide", "design": {"channel": "GaN", "host": "Zr", "guest": "Ti", "share": 0.4, "nitrogen": 0.3}, "what": "one cell of amorphous Zr₀.₆Ti₀.₄O₁.₂₂N₀.₅₂", "formula": "Ti15Zr23N20O46", "method": "Quenched from the melt with the learned potential PET-MAD, which also gave the vibrations, and relaxed with its cell in r²SCAN (our DFT code). The gap with vibrations is from one snapshot, so its difference from the gap at rest is noisy. A gap is at Γ. It passes over one filled level for every 20 anions, and up to as many empty ones that are spread over fewer than ten atoms. The optical permittivity is from r²SCAN in VASP.", "check_against_measurements": {"summary": "Barriers for holes were compared with 18 photoemission values from three groups, mostly of simple oxides on GaN. A change of insulator within one group's values was 0.63 eV off, against 1.03 eV for predicting no change, but among the metal oxides alone it was hardly better than predicting no change. Barriers for electrons failed the same check (1.6 eV off, no better than no change), and oxynitrides, the interface's own dipole and the other properties are unchecked.", "properties": {"barrier for holes": {"bar": "missed, with an error in a change of 0.63 eV, where 0.5 was allowed and predicting no change gives 1.03", "least_change_taken_as_resolved": "0.65 eV"}}, "failed": {"barrier for electrons": "an error in a change of 1.63 eV, against a bar of 0.50 and 1.60 for predicting no change"}}, "known_limit": "Against 12 measured cases on GaN and SiC, ten of this method's conduction edges were within about 0.8 eV, as often high as low. MgO's was about 3 eV too low, and that of an oxide of Al and Ti 1.5 eV too high. So a change in the barrier for electrons between insulators was no better than predicting none.", "caveats": ["By our own rule, a cell is partly crystallised if its cations' strongest Bragg peak is over half a perfect crystal's. Glassy ones have 0.15 to 0.4 of it, and some lie between.", "The hybrid's gaps of these glasses can miss those of real films by about 2 eV either way. Silica's is 9.9 eV against a measured 8.9 (Afanas'ev and Stesmans, 2000), and MgO's barriers on GaN are 2.3 eV for holes and 0.1 for electrons, against a measured 1.2 and 2.8 (Supardan and colleagues, 2019)."], "quench_ps": 13.8, "partly_crystallised": false, "density_g_cm3": 4.731, "optical_permittivity_zz": 5.881, "gap_ev": {"r2scan": 2.811, "hse06": 3.792, "dielectric_dependent_pbe0": 3.887, "dielectric_dependent_pbe0_with_vibrations": 3.513}, "cations": {"Ti": {"anions_around": 5.533, "median_bond_angstrom": 1.963}, "Zr": {"anions_around": 6.261, "median_bond_angstrom": 2.149}}, "largest_force_left_ev_angstrom": 0.06, "structure_from_learned_potential": {"lattice_angstrom": [[11.041, 0.0, 0.0], [0.0, 11.041, 0.0], [0.0, 0.0, 11.041]], "sites_fractional": [["N", 0.4872, 0.9484, 0.1891], ["O", 0.5604, 0.3417, 0.089], ["Zr", 0.5436, 0.3915, 0.7332], ["O", 0.9007, 0.4353, 0.557], ["Ti", 0.9043, 0.7765, 0.9131], ["Zr", 0.214, 0.7675, 0.1034], ["O", 0.3258, 0.1747, 0.9094], ["N", 0.0291, 0.0264, 0.1157], ["Zr", 0.5471, 0.7455, 0.1779], ["O", 0.3735, 0.1697, 0.1198], ["O", 0.1982, 0.7344, 0.4502], ["O", 0.0073, 0.2575, 0.6582], ["Zr", 0.6116, 0.2393, 0.4662], ["O", 0.1176, 0.853, 0.2495], ["O", 0.0909, 0.5304, 0.7394], ["Zr", 0.1843, 0.4911, 0.8988], ["Ti", 0.0608, 0.1257, 0.251], ["N", 0.7815, 0.4082, 0.8156], ["Zr", 0.074, 0.6093, 0.3654], ["O", 0.572, 0.5154, 0.8694], ["Zr", 0.8983, 0.5811, 0.1194], ["O", 0.1563, 0.8086, 0.6639], ["Ti", 0.7838, 0.7773, 0.3699], ["Ti", 0.3192, 0.2107, 0.2726], ["O", 0.3595, 0.5742, 0.4967], ["Zr", 0.9665, 0.8255, 0.6234], ["O", 0.2679, 0.6597, 0.9615], ["O", 0.36, 0.7368, 0.2029], ["Zr", 0.5503, 0.5605, 0.4781], ["O", 0.3596, 0.9326, 0.4953], ["N", 0.9827, 0.8919, 0.8057], ["Zr", 0.8307, 0.2709, 0.6906], ["O", 0.157, 0.3259, 0.8128], ["Ti", 0.4439, 0.9655, 0.0272], ["O", 0.4381, 0.1634, 0.6962], ["N", 0.578, 0.9819, 0.6599], ["Zr", 0.8481, 0.0415, 0.4406], ["Ti", 0.3046, 0.4187, 0.479], ["O", 0.7341, 0.6297, 0.4483], ["N", 0.6836, 0.3771, 0.3602], ["O", 0.8448, 0.1893, 0.0373], ["Ti", 0.114, 0.4229, 0.1617], ["Ti", 0.6084, 0.1111, 0.7828], ["N", 0.3168, 0.3752, 0.3159], ["Ti", 0.7316, 0.5829, 0.8241], ["O", 0.6233, 0.8198, 0.3401], ["N", 0.2626, 0.935, 0.9991], ["Ti", 0.9584, 0.8796, 0.1651], ["N", 0.7932, 0.867, 0.5186], ["O", 0.6089, 0.7307, 0.8053], ["N", 0.9797, 0.4587, 0.2744], ["N", 0.0202, 0.9655, 0.4959], ["Zr", 0.459, 0.6603, 0.8937], ["Zr", 0.3204, 0.725, 0.6062], ["O", 0.9619, 0.6721, 0.5126], ["O", 0.5131, 0.7339, 0.5579], ["N", 0.1788, 0.5886, 0.2111], ["O", 0.7869, 0.4323, 0.098], ["O", 0.4972, 0.809, 0.0022], ["Zr", 0.1767, 0.931, 0.8071], ["N", 0.5148, 0.5772, 0.2998], ["O", 0.3782, 0.376, 0.8186], ["N", 0.1448, 0.24, 0.1708], ["Zr", 0.9101, 0.0577, 0.9356], ["Ti", 0.8302, 0.586, 0.5819], ["N", 0.781, 0.1303, 0.8104], ["O", 0.9279, 0.7076, 0.269], ["O", 0.0876, 0.0916, 0.8856], ["O", 0.6605, 0.5266, 0.6387], ["O", 0.8487, 0.925, 0.2828], ["Zr", 0.7309, 0.3087, 0.9687], ["N", 0.8167, 0.6381, 0.9552], ["Ti", 0.2808, 0.2289, 0.7531], ["Ti", 0.4165, 0.3072, 0.9916], ["O", 0.4474, 0.1588, 0.3786], ["Ti", 0.0942, 0.3949, 0.6466], ["N", 0.8026, 0.2085, 0.5103], ["Zr", 0.8659, 0.3456, 0.3894], ["O", 0.0194, 0.7502, 0.045], ["O", 0.1389, 0.4736, 0.4885], ["O", 0.5496, 0.0355, 0.9193], ["Zr", 0.1742, 0.9141, 0.4189], ["O", 0.6604, 0.0686, 0.3918], ["O", 0.6383, 0.2544, 0.6527], ["Zr", 0.6354, 0.472, 0.1979], ["O", 0.7168, 0.6481, 0.1844], ["O", 0.4833, 0.3875, 0.5368], ["O", 0.5704, 0.2646, 0.8753], ["N", 0.0456, 0.4807, 0.0228], ["Zr", 0.6501, 0.8126, 0.6481], ["O", 0.2504, 0.3149, 0.6024], ["N", 0.2996, 0.4123, 0.0509], ["Ti", 0.4056, 0.0003, 0.6507], ["O", 0.2106, 0.0831, 0.3333], ["O", 0.3602, 0.6157, 0.7422], ["Zr", 0.197, 0.1149, 0.029], ["O", 0.4968, 0.5886, 0.0718], ["O", 0.3629, 0.8687, 0.7459], ["N", 0.8298, 0.6992, 0.7143], ["Zr", 0.51, 0.9757, 0.3623], ["O", 0.2369, 0.0642, 0.6989], ["O", 0.921, 0.1807, 0.3165], ["Zr", 0.3568, 0.5349, 0.195], ["O", 0.844, 0.8974, 0.0168]]}, "structure_after_r2scan": {"lattice_angstrom": [[11.187, 0.06, -0.195], [0.06, 11.052, 0.058], [-0.195, 0.058, 10.882]], "sites_fractional": [["N", 0.4806, 0.951, 0.1829], ["O", 0.5613, 0.3445, 0.0873], ["Zr", 0.5637, 0.3824, 0.7376], ["O", 0.8958, 0.4356, 0.5515], ["Ti", 0.9059, 0.7691, 0.9059], ["Zr", 0.2061, 0.7765, 0.1049], ["O", 0.3289, 0.1695, 0.9127], ["N", 0.0353, 0.0159, 0.1167], ["Zr", 0.5377, 0.7483, 0.1799], ["O", 0.3668, 0.1783, 0.1291], ["O", 0.2109, 0.7313, 0.4484], ["O", 0.0116, 0.2642, 0.6687], ["Zr", 0.6075, 0.2426, 0.4636], ["O", 0.1089, 0.8395, 0.2635], ["O", 0.0679, 0.5314, 0.7505], ["Zr", 0.1669, 0.5001, 0.9124], ["Ti", 0.0566, 0.1218, 0.2517], ["N", 0.7757, 0.4001, 0.8155], ["Zr", 0.0775, 0.6258, 0.368], ["O", 0.5776, 0.5143, 0.8715], ["Zr", 0.8979, 0.5779, 0.125], ["O", 0.16, 0.8376, 0.6344], ["Ti", 0.7767, 0.7822, 0.3648], ["Ti", 0.3079, 0.2132, 0.2788], ["O", 0.3677, 0.5699, 0.5036], ["Zr", 0.9627, 0.8338, 0.6201], ["O", 0.2586, 0.6589, 0.9718], ["O", 0.3539, 0.7378, 0.2025], ["Zr", 0.5534, 0.5525, 0.478], ["O", 0.3629, 0.9301, 0.4959], ["N", 0.9978, 0.8827, 0.8076], ["Zr", 0.8361, 0.2653, 0.6866], ["O", 0.1804, 0.3428, 0.8106], ["Ti", 0.4438, 0.9635, 0.0167], ["O", 0.4485, 0.1595, 0.6991], ["N", 0.5786, 0.9752, 0.6537], ["Zr", 0.8411, 0.0467, 0.4295], ["Ti", 0.3006, 0.4214, 0.4836], ["O", 0.7348, 0.6355, 0.4515], ["N", 0.6734, 0.3875, 0.3642], ["O", 0.854, 0.1864, 0.0229], ["Ti", 0.1097, 0.4196, 0.1823], ["Ti", 0.6207, 0.1011, 0.7804], ["N", 0.3013, 0.3799, 0.3152], ["Ti", 0.7304, 0.5818, 0.8213], ["O", 0.6144, 0.8237, 0.3425], ["N", 0.2616, 0.9362, 0.9963], ["Ti", 0.953, 0.8747, 0.164], ["N", 0.7926, 0.8707, 0.5127], ["O", 0.6071, 0.7254, 0.8022], ["N", 0.9859, 0.4632, 0.2877], ["N", 0.0093, 0.9738, 0.4877], ["Zr", 0.4582, 0.6565, 0.8912], ["Zr", 0.329, 0.7273, 0.6001], ["O", 0.9663, 0.6766, 0.5197], ["O", 0.5141, 0.7286, 0.5562], ["N", 0.1739, 0.589, 0.215], ["O", 0.7891, 0.4259, 0.1247], ["O", 0.4916, 0.8061, 0.9981], ["Zr", 0.1812, 0.9382, 0.8002], ["N", 0.5093, 0.5801, 0.2994], ["O", 0.4024, 0.3626, 0.8164], ["N", 0.1405, 0.2369, 0.1747], ["Zr", 0.917, 0.0498, 0.9239], ["Ti", 0.8367, 0.5877, 0.5817], ["N", 0.7943, 0.105, 0.7864], ["O", 0.9195, 0.7087, 0.2695], ["O", 0.0902, 0.0948, 0.8802], ["O", 0.6688, 0.526, 0.6404], ["O", 0.8379, 0.9258, 0.2719], ["Zr", 0.7378, 0.3121, 0.9797], ["N", 0.8213, 0.6301, 0.9542], ["Ti", 0.301, 0.2322, 0.7489], ["Ti", 0.4163, 0.307, 0.9943], ["O", 0.4415, 0.1613, 0.3844], ["Ti", 0.0991, 0.3985, 0.6572], ["N", 0.804, 0.2142, 0.5017], ["Zr", 0.8568, 0.3495, 0.3799], ["O", 0.0163, 0.7441, 0.0485], ["O", 0.1453, 0.4869, 0.5017], ["O", 0.5569, 0.0247, 0.9135], ["Zr", 0.1704, 0.9165, 0.4365], ["O", 0.6538, 0.0739, 0.3861], ["O", 0.6468, 0.2436, 0.6511], ["Zr", 0.627, 0.4821, 0.1935], ["O", 0.7067, 0.655, 0.1809], ["O", 0.4876, 0.3824, 0.5415], ["O", 0.592, 0.2499, 0.8792], ["N", 0.0367, 0.4736, 0.0361], ["Zr", 0.6524, 0.807, 0.6433], ["O", 0.25, 0.3079, 0.597], ["N", 0.3017, 0.4131, 0.0439], ["Ti", 0.4097, 0.9987, 0.6523], ["O", 0.2059, 0.0784, 0.3402], ["O", 0.3456, 0.6197, 0.7475], ["Zr", 0.1979, 0.1165, 0.0294], ["O", 0.4898, 0.5876, 0.0711], ["O", 0.3635, 0.8687, 0.749], ["N", 0.8293, 0.705, 0.718], ["Zr", 0.5053, 0.9804, 0.3611], ["O", 0.2455, 0.0711, 0.6946], ["O", 0.9151, 0.1833, 0.3047], ["Zr", 0.3484, 0.5394, 0.1918], ["O", 0.8473, 0.8931, 0.0047]]}, "run_times": ["r²SCAN and HSE06 on the channel's crystal in our DFT code (4 atoms): 11 s on 16 vCPUs (Intel Xeon).", "melt, quench and vibrations of the glass with PET-MAD, 6 runs (104 atoms): 2,060 to 2,175 s each on 4 vCPUs (AMD EPYC).", "r²SCAN relaxation of the glass in our DFT code, 6 runs (104 atoms): 117 to 551 s each on 16 vCPUs (AMD EPYC, Intel Xeon).", "levels of the glass in our DFT code, once with HSE06 and twice with dielectric-dependent PBE0, 6 runs (104 atoms): 283 to 658 s each on 16 vCPUs (AMD EPYC, Intel Xeon).", "melt and quench of the insulator on the channel with PET-MAD, 10 runs (285 atoms): 1,115 to 1,453 s each on 16 vCPUs (AMD EPYC, Intel Xeon).", "r²SCAN relaxation of the stack in our DFT code, 10 runs (375 atoms): 290 to 982 s each on 16 vCPUs (AMD EPYC, Intel Xeon)."]}